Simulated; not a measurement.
{"formula": "Ca4RuO6", "space_group": "R-3c", "property": "surface energy and band edges", "of": {"face": "(0 1 -1 2)", "termination": "half a plane of Ca, with O at 0.62 Å beneath it as cut"}, "method": {"name": "r²SCAN on a slab", "program": "dft", "known_error": "Magnets with a gap are untested, and on ten faces of other crystals ionisation energies were on average 0.8 eV too low in r²SCAN and 0.4 eV off in HSE06, and up to 1.7 and 1.1 too low."}, "notes": ["Those differ slightly, which adds to the error of any difference between the runs, and can by itself fail a check.", "The slab was started in the crystal's magnetic order, and no other was tried at the face.", "The band edges are the crystal's own, and leave out the face's states in the gap.", "The moments are sizes, for each element's outermost atoms, however deep those lie. Each is within a sphere whose radius is about 0.4 of its atom's shortest bond, so a change in that bond at the face changes the value by that alone.", "The cut leaves half of one plane on each side, and a face that ends in a whole plane can have very different values.", "The cut breaks 29.4 Ca–O (2.32 to 2.77 Å) bonds per nm², for the two new faces together.", "The slab's atoms weren't shaken in DFT, so any distortion that orders the orbitals at the face may have been missed. In our tests with a U on six faces whose ions have a choice of orbitals, shaking lowered two surface energies, by 12 and 23%.", "The slab is bare and stoichiometric. A learned potential (PET-OMat) chose its cut and starting positions, from which r²SCAN relaxed it, with its middle held. A reconstruction may have been missed.", "The remaining notes are on the crystal's structure and ground state.", "r²SCAN can choose the wrong magnetic order, or give one to a crystal that really has none."], "caution": "Some of these results are doubtful; see the notes after them.", "values": {"surface_energy_J_per_m2": 1.46, "ionisation_energy_eV": 1.37, "electron_affinity_eV": 0.85, "gap_at_face_eV": 0.37, "empty_surface_states_below_conduction_bottom_eV": 0.15, "tensile_surface_stress_averaged_over_directions_N_per_m": 1.5, "outer_atoms_move_out_from_slab_middle_A": {"Ca": {"least": -0.35, "greatest": 0.03}}, "moment_within_spheres_of_topmost_atoms_μB": {"Ru": 1.07}, "their_moment_within_spheres_in_the_crystal_μB": {"Ru": 1.14}}, "structure": {"cell": {"a": 9.36, "c": 11.047}, "sites": [["Ca", "6a", 0, 0, 0.25], ["Ca", "18e", 0.359, 0, 0.25], ["Ru", "6b", 0, 0, 0], ["O", "36f", 0.0331, 0.1914, 0.397]], "relaxed_in": "r²SCAN", "starting_structure": "a calculated one from the Alexandria database", "slab": {"atoms": 110, "thickness_A": 22.8, "surface_cell": {"a": 6.54, "b": 9.36, "gamma": 90.0}}}, "ground_state": {"method": "r²SCAN", "program": "dft", "energy_above_hull_meV_per_atom": 15, "magnetic_order": "antiferromagnetic"}, "notes_on_the_results": {"notes": ["The ionisation energy lies outside the usual range, so it may be wrong.", "The lowest of the face's empty states lies only 1.00 eV under the vacuum level, and so may reach well outside the face.", "A calculation of the band edges in HSE06 failed.", "Another cut of this face gives 1.34 J/m², as the mean of its two sides.", "Another cut of this face gives 1.42 J/m², as the mean of its two sides.", "The remaining notes are on the crystal's structure and ground state.", "Without a U, the gap in r²SCAN of a compound with moments on an open d shell can be several times too narrow.", "The ground state leaves out spin–orbit coupling, which is strong on Ru, and can change or remove the moments, and with them the order and any gap."]}, "run_times": {"this_property": ["The learned potential PET-OMat, first guess at the structure, which DFT may not use (22 atoms): 9 s on 4 vCPUs (AMD EPYC).", "The learned potential PET-OMat, screening and relaxations of candidate slabs, 4 runs: from 70 s (at most 96 atoms, 1 face) to 4.3 min (at most 96 atoms, 10 faces) on 16 vCPUs, summing to 11 min.", "r²SCAN relaxation in a fixed cell, 8 runs (spin-polarised, cell with vacuum): from 53 s (66 atoms, 12 k-points, 4 steps) to 7.7 min (110 atoms, 12 k-points, 5 steps) on 16 vCPUs (AMD EPYC), summing to 28 min.", "r²SCAN single point, 16 runs (spin-polarised): from 21 s (22 atoms, 120 k-points) to 13 min (110 atoms, 15 k-points, cell with vacuum) on 16 vCPUs, summing to 49 min.", "r²SCAN single point, 2 runs (22 atoms, spin-polarised): 1.8 min (150 k-points) and 4.3 min (160 k-points) on 4 vCPUs.", "r²SCAN single point with band energies, 5 runs (spin-polarised): from 8 s (22 atoms, 80 k-points, bands at 1 k-point) to 13 min (110 atoms, 15 k-points, bands at 17 k-points, cell with vacuum) on 16 vCPUs (AMD EPYC), summing to 28 min.", "r²SCAN single point with band energies (22 atoms, 32 k-points, bands at 1 k-point, spin-polarised): 18 s on 4 vCPUs (AMD EPYC).", "HSE06 single point (22 atoms, 32 k-points, spin-polarised): 34 s on 16 vCPUs (AMD EPYC).", "HSE06 single point, unfinished, 3 runs (66 atoms, 6 k-points, spin-polarised, cell with vacuum): 5.0 h each on 16 vCPUs (AMD EPYC), summing to 15 h.", "HSE06 single point (44 atoms, 9 k-points, spin-polarised, cell with vacuum): 30 min on 16 vCPUs (AMD EPYC).", "HSE06 single point (66 atoms, 12 k-points, spin-polarised, cell with vacuum): 2.4 h on 32 vCPUs (AMD EPYC).", "r²SCAN single point, 3 runs (spin-polarised, cell with vacuum): from 6.0 min (66 atoms, 12 k-points) to 37 min (110 atoms, 15 k-points) on 16 vCPUs (AMD EPYC), summing to 78 min.", "r²SCAN single point, 2 runs (110 atoms, 54 k-points, spin-polarised, cell with vacuum): 73 min to 1.7 h each on 32 vCPUs (AMD EPYC).", "r²SCAN relaxation in a fixed cell, 2 runs (66 atoms, spin-polarised, cell with vacuum): 26 min (24 k-points, 3 steps) and 33 min (12 k-points, 7 steps) on 16 vCPUs (AMD EPYC).", "r²SCAN relaxation in a fixed cell (110 atoms, 24 k-points, spin-polarised, cell with vacuum, 5 steps): 66 min on 32 vCPUs (AMD EPYC).", "r²SCAN single point with band energies (110 atoms, 54 k-points, bands at 17 k-points, spin-polarised, cell with vacuum): 1.8 h on 32 vCPUs (AMD EPYC).", "HSE06 single point, with its SCF unconverged (66 atoms, 12 k-points, spin-polarised, cell with vacuum): 11 min on 32 vCPUs (AMD EPYC).", "Together these used 585 vCPU-hours.", "These runs were for 5 cuts of its faces together."]}}